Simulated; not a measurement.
{"formula": "Mg4Ag2Au3", "space_group": "C2/m", "property": "electric field gradients and quadrupole couplings", "method": {"name": "r²SCAN", "program": "dft", "known_error": "In our tests on 74 crystals, 83 quadrupole couplings of various elements lay typically 10% from the measured ones, and within 25% four times in five, though small ones can be far off."}, "notes": ["Spin–orbit coupling is left out, which can move the gradients at and beside Au. In our tests it moved some heavy elements' by next to nothing, and Bi's in Bi₂Se₃ by over half."], "caution": "Some of these results are doubtful; see the notes after them.", "values": {"sites": null}, "structure": {"cell": {"a": 8.042, "b": 4.575, "c": 8.603, "beta": 91.23}, "sites": [["Mg", "4i", 0.0034, 0, 0.3283], ["Mg", "4i", 0.3346, 0, 0.1049], ["Ag", "4i", 0.3304, 0, 0.7692], ["Au", "2a", 0, 0, 0], ["Au", "4i", 0.3351, 0, 0.427]], "relaxed_in": "r²SCAN", "starting_structure": "a calculated one from the Alexandria database"}, "ground_state": {"method": "r²SCAN", "program": "dft", "energy_above_hull_meV_per_atom": 54, "magnetic_order": "none"}, "notes_on_the_results": {"notes": ["The gradients are for atoms at rest. Vzz is the tensor's principal value of largest size, in 10²¹ V/m², and η its asymmetry. C_Q is the size of eQVzz/h, for ¹⁹⁷Au, which has spin 3/2 and Q = +547 mb (Stone, IAEA, INDC(NDS)-0833, 2021). A site's number counts its element's sites in the structure's order. None is given as a value, since a gradient at Au didn't settle.", "The gradient at Au1 didn't settle, since its Vzz of about +0.61 changes by 0.16 on a coarser mesh of k-points.", "At Au2, Vzz = −2.18 at 35° to its shortest bond (to Mg) and η = 0.12, so ¹⁹⁷Au has C_Q = 28.9 MHz and its NQR line at 14.5 MHz. A coarser mesh of k-points changes it by 6%.", "By Löwdin's projections, Au2's d orbitals hold 9.81 electrons, and dxy + dx²−y² − (dxz + dyz)/2 − dz² is 0.00, with z along the axis of Vzz. These counts move charge from anions to cations, so they compare only between sites with like neighbours, and to about 0.03 electron. A positive imbalance makes Vzz more positive, but uneven p orbitals, which aren't counted, often outweigh it.", "Vzz at other sites: Mg1 +0.67, Mg2 −0.25, Ag −3.01.", "At another element's site that isn't called unsure, a coarser mesh of k-points may change the gradient by up to a quarter, or by 0.04 × 10²¹ V/m² where it is small."]}, "run_times": {"this_property": ["r²SCAN single point with electric field gradients, 2 runs (9 atoms, 800 eV cutoff): 36 s (1,200 k-points) and 76 s (2,592 k-points) on 16 vCPUs (AMD EPYC).", "r²SCAN single point (9 atoms, 605 k-points): 15 s on 16 vCPUs (AMD EPYC).", "Together these used 34 vCPU-minutes."]}}